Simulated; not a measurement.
{"series": "The Ca–Pt system: Hall coefficients", "what_changes": "the structure, and the share of Pt where the formulas differ", "about": "These values are gathered from the members' own records, and the series may have further members that aren't given here. A pair of members is compared in the methods that have both. The methods disagree on it if two put it in opposite orders, each by more than any stated margin, and it's otherwise too close to tell if one is within that margin. Signs are counted likewise. A percentage is null where the mean size is within the margin. Agreement between methods doesn't show that they're right.", "quantities": [{"quantity": "the mean weak-field Hall coefficient at 295 K, for equal mean free paths, in 1e-10 m³/C", "methods_and_checks": ["Plane-wave PAW DFT, on perfect crystals at zero pressure, some of which may really be disordered, or stable only at another pressure or temperature. The main method is r²SCAN. Every method takes the main one's 0 K lattice. The transport is semiclassical, and the scattering isn't calculated: all states are assumed to have equal paths. The mean is a third of the Hall tensor's trace, and is negative for electrons. Our Hall coefficients missed their lab check, which was fixed beforehand for equal paths. In 15 nonmagnetic compounds at room temperature, two of them silicides and none an aluminide, the main method's differed from the measured ones by a median 59%, with one sign wrong, and 5 of 14 elements' signs were wrong too. For equal times the compounds' differed by 57%, with no sign wrong. With the phonons' own scattering they differed by 39%, with no sign wrong, in the 14 that gave a value. Most of the measurements are of films or were read off figures, and three doubtful ones were left out. Other studies of three of our worst misses, which we looked for only afterwards, differ from those used by up to tenfold and lie nearer to ours, so these figures may overstate our errors up to twofold."], "members": [{"member": "Ca5Pt2 (C2/c)", "note": "In HSE06 the program warned of a possible lower state, with a gap or unpaired spins, though true metals can get that warning too. None was searched for.", "r²SCAN": -4.03, "PBEsol": -4.72, "LAK": -3.44, "HSE06": -4.7, "r²SCAN with spin–orbit coupling": -3.12}, {"member": "Ca5Pt3 (I4/mcm)", "note": "In HSE06 the program warned of a possible lower state, with a gap or unpaired spins, though true metals can get that warning too. None was searched for. In r²SCAN its bands' parts of the mean Hall coefficient for equal paths nearly cancel, so unequal scattering could change even its sign.", "r²SCAN": 0.593, "PBEsol": 1.02, "LAK": 1.27, "HSE06": -1.52, "r²SCAN with spin–orbit coupling": 2.42}, {"member": "CaPt2 (Fd-3m)", "note": "In HSE06 the program warned of a possible lower state, with a gap or unpaired spins, though true metals can get that warning too. None was searched for. The mean Hall coefficient's sign depends on the scattering: r²SCAN's for equal paths is the opposite of that for equal times, and so may be wrong. In r²SCAN its bands' parts of the mean Hall coefficient for equal paths nearly cancel, so unequal scattering could change even its sign.", "r²SCAN": -0.601, "PBEsol": -0.551, "LAK": -0.534, "HSE06": -0.173, "r²SCAN with spin–orbit coupling": -1.4}, {"member": "CaPt2 (P6_3/mmc)", "note": "In HSE06 the program warned of a possible lower state, with a gap or unpaired spins, though true metals can get that warning too. None was searched for. For a field along at least one axis, the Hall coefficient's sign depends on the scattering.", "r²SCAN": -4.4, "PBEsol": -4.41, "LAK": -4.59, "HSE06": -5.5, "r²SCAN with spin–orbit coupling": -6.99}, {"member": "CaPt5 (P6/mmm)", "note": "In HSE06 the program warned of a possible lower state, with a gap or unpaired spins, though true metals can get that warning too. None was searched for. The mean Hall coefficient's sign depends on the scattering: r²SCAN's for equal paths is the opposite of that for equal times, and so may be wrong. In r²SCAN its bands' parts of the mean Hall coefficient for equal paths nearly cancel, so unequal scattering could change even its sign.", "r²SCAN": -1.54, "PBEsol": -1.52, "LAK": -1.58, "HSE06": -1.82, "r²SCAN with spin–orbit coupling": -0.074}], "agreement": {"margin": 0.05, "all methods": {"on_each_member's_sign": {"agree": 4, "disagree": 1}, "on_each_pair's_order": {"agree": 7, "disagree": 3}}, "PBEsol against r²SCAN": {"on_each_member's_sign": {"agree": 5, "disagree": 0}, "on_each_pair's_order": {"agree": 9, "disagree": 1}, "mean_difference": -0.0406, "mean_absolute_difference_as_percent_of_the_mean_size": 10.7, "mean_absolute_difference_in_changes_between_members_as_percent_of_their_mean_size": 17.1}, "LAK against r²SCAN": {"on_each_member's_sign": {"agree": 5, "disagree": 0}, "on_each_pair's_order": {"agree": 10, "disagree": 0}, "mean_difference": 0.221, "mean_absolute_difference_as_percent_of_the_mean_size": 14.0, "mean_absolute_difference_in_changes_between_members_as_percent_of_their_mean_size": 17.6}, "HSE06 against r²SCAN": {"on_each_member's_sign": {"agree": 4, "disagree": 1}, "on_each_pair's_order": {"agree": 9, "disagree": 1}, "mean_difference": -0.747, "mean_absolute_difference_as_percent_of_the_mean_size": 41.1, "mean_absolute_difference_in_changes_between_members_as_percent_of_their_mean_size": 44.0}, "r²SCAN with spin–orbit coupling against r²SCAN": {"on_each_member's_sign": {"agree": 5, "disagree": 0}, "on_each_pair's_order": {"agree": 9, "disagree": 1}, "mean_difference": 0.163, "mean_absolute_difference_as_percent_of_the_mean_size": 68.0, "mean_absolute_difference_in_changes_between_members_as_percent_of_their_mean_size": 82.7}}}, {"quantity": "the mean weak-field Hall coefficient at 295 K, for equal relaxation times, in 1e-10 m³/C", "methods_and_checks": ["Plane-wave PAW DFT, on perfect crystals at zero pressure, some of which may really be disordered, or stable only at another pressure or temperature. The main method is r²SCAN. Every method takes the main one's 0 K lattice. The transport is semiclassical, and the scattering isn't calculated: all states are assumed to have equal times. The mean is a third of the Hall tensor's trace, and is negative for electrons. Our Hall coefficients missed their lab check, which was fixed beforehand for equal paths. In 15 nonmagnetic compounds at room temperature, two of them silicides and none an aluminide, the main method's differed from the measured ones by a median 59%, with one sign wrong, and 5 of 14 elements' signs were wrong too. For equal times the compounds' differed by 57%, with no sign wrong. With the phonons' own scattering they differed by 39%, with no sign wrong, in the 14 that gave a value. Most of the measurements are of films or were read off figures, and three doubtful ones were left out. Other studies of three of our worst misses, which we looked for only afterwards, differ from those used by up to tenfold and lie nearer to ours, so these figures may overstate our errors up to twofold."], "members": [{"member": "Ca5Pt2 (C2/c)", "note": "In HSE06 the program warned of a possible lower state, with a gap or unpaired spins, though true metals can get that warning too. None was searched for.", "r²SCAN": -2.81, "PBEsol": -3.05, "LAK": -3.22, "HSE06": -2.69, "r²SCAN with spin–orbit coupling": -1.4}, {"member": "Ca5Pt3 (I4/mcm)", "note": "In HSE06 the program warned of a possible lower state, with a gap or unpaired spins, though true metals can get that warning too. None was searched for. In r²SCAN its bands' parts of the mean Hall coefficient for equal paths nearly cancel, so unequal scattering could change even its sign.", "r²SCAN": 2.7, "PBEsol": 2.85, "LAK": 3.2, "HSE06": 0.439, "r²SCAN with spin–orbit coupling": 7.12}, {"member": "CaPt2 (Fd-3m)", "note": "In HSE06 the program warned of a possible lower state, with a gap or unpaired spins, though true metals can get that warning too. None was searched for. The mean Hall coefficient's sign depends on the scattering: r²SCAN's for equal paths is the opposite of that for equal times, and so may be wrong. In r²SCAN its bands' parts of the mean Hall coefficient for equal paths nearly cancel, so unequal scattering could change even its sign.", "r²SCAN": 1.65, "PBEsol": 1.74, "LAK": 1.76, "HSE06": 1.51, "r²SCAN with spin–orbit coupling": 2.45}, {"member": "CaPt2 (P6_3/mmc)", "note": "In HSE06 the program warned of a possible lower state, with a gap or unpaired spins, though true metals can get that warning too. None was searched for. For a field along at least one axis, the Hall coefficient's sign depends on the scattering.", "r²SCAN": -3.9, "PBEsol": -3.63, "LAK": -4.1, "HSE06": -4.39, "r²SCAN with spin–orbit coupling": -2.29}, {"member": "CaPt5 (P6/mmm)", "note": "In HSE06 the program warned of a possible lower state, with a gap or unpaired spins, though true metals can get that warning too. None was searched for. The mean Hall coefficient's sign depends on the scattering: r²SCAN's for equal paths is the opposite of that for equal times, and so may be wrong. In r²SCAN its bands' parts of the mean Hall coefficient for equal paths nearly cancel, so unequal scattering could change even its sign.", "r²SCAN": 1.18, "PBEsol": 1.16, "LAK": 1.26, "HSE06": 0.57, "r²SCAN with spin–orbit coupling": 1.77}], "agreement": {"margin": 0.05, "all methods": {"on_each_member's_sign": {"agree": 5, "disagree": 0}, "on_each_pair's_order": {"agree": 8, "disagree": 2}}, "PBEsol against r²SCAN": {"on_each_member's_sign": {"agree": 5, "disagree": 0}, "on_each_pair's_order": {"agree": 10, "disagree": 0}, "mean_difference": 0.05, "mean_absolute_difference_as_percent_of_the_mean_size": 6.3, "mean_absolute_difference_in_changes_between_members_as_percent_of_their_mean_size": 6.7}, "LAK against r²SCAN": {"on_each_member's_sign": {"agree": 5, "disagree": 0}, "on_each_pair's_order": {"agree": 10, "disagree": 0}, "mean_difference": 0.016, "mean_absolute_difference_as_percent_of_the_mean_size": 10.6, "mean_absolute_difference_in_changes_between_members_as_percent_of_their_mean_size": 12.1}, "HSE06 against r²SCAN": {"on_each_member's_sign": {"agree": 5, "disagree": 0}, "on_each_pair's_order": {"agree": 8, "disagree": 2}, "mean_difference": -0.676, "mean_absolute_difference_as_percent_of_the_mean_size": 29.6, "mean_absolute_difference_in_changes_between_members_as_percent_of_their_mean_size": 29.6}, "r²SCAN with spin–orbit coupling against r²SCAN": {"on_each_member's_sign": {"agree": 5, "disagree": 0}, "on_each_pair's_order": {"agree": 10, "disagree": 0}, "mean_difference": 1.77, "mean_absolute_difference_as_percent_of_the_mean_size": 72.1, "mean_absolute_difference_in_changes_between_members_as_percent_of_their_mean_size": 48.0}}}, {"quantity": "the transverse magnetoresistance at 295 K, in 10 T and for a path of 10 nm, in %", "methods_and_checks": ["Plane-wave PAW DFT, on perfect crystals at zero pressure, some of which may really be disordered, or stable only at another pressure or temperature. The main method is r²SCAN. Every method takes the main one's 0 K lattice. The transport is semiclassical, and the scattering isn't calculated: all states are assumed to have equal paths. It's a mean over three axes at right angles, and has no lab check."], "members": [{"member": "Ca5Pt2 (C2/c)", "note": "In HSE06 the program warned of a possible lower state, with a gap or unpaired spins, though true metals can get that warning too. None was searched for.", "r²SCAN": 3.7, "PBEsol": 3.5, "LAK": 3.9, "HSE06": 4.0, "r²SCAN with spin–orbit coupling": 3.2}, {"member": "Ca5Pt3 (I4/mcm)", "note": "In HSE06 the program warned of a possible lower state, with a gap or unpaired spins, though true metals can get that warning too. None was searched for.", "r²SCAN": 2.9, "PBEsol": 2.9, "LAK": 2.9, "HSE06": 2.9, "r²SCAN with spin–orbit coupling": 2.1}, {"member": "CaPt2 (Fd-3m)", "note": "In HSE06 the program warned of a possible lower state, with a gap or unpaired spins, though true metals can get that warning too. None was searched for.", "r²SCAN": 1.9, "PBEsol": 2.0, "LAK": 1.9, "HSE06": 1.7, "r²SCAN with spin–orbit coupling": 1.2}, {"member": "CaPt2 (P6_3/mmc)", "note": "In HSE06 the program warned of a possible lower state, with a gap or unpaired spins, though true metals can get that warning too. None was searched for.", "r²SCAN": 2.5, "PBEsol": 2.8, "LAK": 2.5, "HSE06": 1.9, "r²SCAN with spin–orbit coupling": 2.3}, {"member": "CaPt5 (P6/mmm)", "note": "In HSE06 the program warned of a possible lower state, with a gap or unpaired spins, though true metals can get that warning too. None was searched for.", "r²SCAN": 2.5, "PBEsol": 2.5, "LAK": 2.5, "HSE06": 2.7, "r²SCAN with spin–orbit coupling": 1.6}], "agreement": {"margin": 0.01, "all methods": {"on_each_member's_sign": {"agree": 5, "disagree": 0}, "on_each_pair's_order": {"agree": 8, "disagree": 2}}, "PBEsol against r²SCAN": {"on_each_member's_sign": {"agree": 5, "disagree": 0}, "on_each_pair's_order": {"agree": 9, "disagree": 0, "too_close_to_tell": 1}, "mean_difference": 0.04, "mean_absolute_difference_as_percent_of_the_mean_size": 4.4, "mean_absolute_difference_in_changes_between_members_as_percent_of_their_mean_size": 27.5}, "LAK against r²SCAN": {"on_each_member's_sign": {"agree": 5, "disagree": 0}, "on_each_pair's_order": {"agree": 9, "disagree": 0, "too_close_to_tell": 1}, "mean_difference": 0.04, "mean_absolute_difference_as_percent_of_the_mean_size": 1.5, "mean_absolute_difference_in_changes_between_members_as_percent_of_their_mean_size": 10.0}, "HSE06 against r²SCAN": {"on_each_member's_sign": {"agree": 5, "disagree": 0}, "on_each_pair's_order": {"agree": 9, "disagree": 0, "too_close_to_tell": 1}, "mean_difference": -0.06, "mean_absolute_difference_as_percent_of_the_mean_size": 9.6, "mean_absolute_difference_in_changes_between_members_as_percent_of_their_mean_size": 55.0}, "r²SCAN with spin–orbit coupling against r²SCAN": {"on_each_member's_sign": {"agree": 5, "disagree": 0}, "on_each_pair's_order": {"agree": 8, "disagree": 1, "too_close_to_tell": 1}, "mean_difference": -0.62, "mean_absolute_difference_as_percent_of_the_mean_size": 23.0, "mean_absolute_difference_in_changes_between_members_as_percent_of_their_mean_size": 42.5}}}]}